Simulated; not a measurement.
{"series": "on several surfaces: first TaCl₅ binds at X–H and loses Cl as HCl; and in this step H₂O replaces the grafted group's Cl with OH, releasing HCl", "what_changes": "the surface", "about": "These values are gathered from the members' own records, and the series may have further members that aren't given here. A pair of members is compared in the methods that have both. The methods disagree on it if two put it in opposite orders, each by more than any stated margin, and it's otherwise too close to tell if one is within that margin. Signs are counted likewise. A percentage is null where the mean size is within the margin. Agreement between methods doesn't show that they're right.", "quantities": [{"quantity": "the barrier from the lowest earlier minimum on the surface to the saddle, in eV", "methods_and_checks": ["Plane-wave PAW DFT on slabs in VASP 6.6.1, with no zero-point terms. A learned potential proposed the structures, r²SCAN+rVV10 converged them, and any other method is a single point on those. This sort of step missed our check against measurements. Against 4 measured apparent activation energies, of silanes with silica's OH and of water with Al–CH₃, with zero-point terms added, r²SCAN+rVV10 was off by 0.27 eV on average (31% of their mean size), and too low in 2. On the same structures the error was 0.26 eV (30%) in HSE06-D3(BJ), 0.28 eV (33%) in rev-vdW-DF2, 0.48 eV (56%) in RPBE. Of 5 differences over 0.3 eV between those cases, r²SCAN+rVV10 had the right sign in 3, and was off by 0.45 eV (55%) on average. One reference was measured in supercritical CO₂, and one is our slope through two measured rates. No barrier of a metal precursor, or on a nitride, was checked. As a rough test of energies, one molecule's ligand exchanges in r²SCAN+rVV10 released this share of a whole cycle's measured heat, which includes the film's condensation: 72% for Al₂O₃. These checks, and any counts of repeated searches, are from calculations in our DFT code, another code. On our DFT code's structures for 81 cases, VASP's barriers and energies differed from that code's by a mean 0.016 eV in r²SCAN+rVV10 (1.4% of their mean size), by 0.009 eV or less in HSE06-D3(BJ) and RPBE (under 1%), and by 0.031 eV in rev-vdW-DF2 (3%). In the 38 quickest of 64 cases that were repeated whole, r²SCAN+rVV10's values differed by a median 0.013 eV (1%). But three of those searches ended with another path or site, and had values up to fourfold, or 1.5 eV, apart. RPBE has no dispersion term, so can put a state that dispersion binds, as it does a large adsorbed molecule, far too high. The methods' agreement is therefore also counted without it."], "members": [{"member": "amorphous Ta₂O₅ with 4.7 OH per nm²", "note": "Its own record lists a doubt. It counts from the gas bound at another site. It lies at whichever site of one amorphous patch its own search chose, so a difference from another member can be that of their sites.", "r²SCAN+rVV10": 0.95, "HSE06-D3(BJ)": 0.96, "rev-vdW-DF2": 0.88, "RPBE": 0.59}, {"member": "hydroxylated monoclinic HfO₂(-111), with 2.3 terminal OH and 2.3 bridging OH per nm²", "note": "Only a part of the step has a saddle."}, {"member": "hydroxylated monoclinic HfO₂(001), with 7.6 bridging OH per nm²", "note": "Its own record lists a doubt. It counts from the gas bound at another site. Its largest rise ends at a product far above its lowest.", "r²SCAN+rVV10": 1.25, "HSE06-D3(BJ)": 1.17, "rev-vdW-DF2": 1.13, "RPBE": 0.77}, {"member": "hydroxylated monoclinic ZrO₂(001), with 7.5 bridging OH per nm²", "note": "Its own record lists a doubt. It counts from the gas bound at another site.", "r²SCAN+rVV10": 1.2, "HSE06-D3(BJ)": 1.24, "rev-vdW-DF2": 1.09, "RPBE": 0.97}, {"member": "hydroxylated α-Al₂O₃(0001), with 15.3 bridging OH per nm²", "note": "Its own record lists a doubt.", "r²SCAN+rVV10": 0.93, "HSE06-D3(BJ)": 1.01, "rev-vdW-DF2": 0.93, "RPBE": 0.9}], "agreement": {"margin": 0.03, "all methods but RPBE": {"on_each_member's_sign": {"agree": 4, "disagree": 0}, "on_each_pair's_order": {"agree": 4, "disagree": 1, "too_close_to_tell": 1}}, "all methods": {"on_each_member's_sign": {"agree": 4, "disagree": 0}, "on_each_pair's_order": {"agree": 3, "disagree": 2, "too_close_to_tell": 1}}, "HSE06-D3(BJ) against r²SCAN+rVV10": {"on_each_member's_sign": {"agree": 4, "disagree": 0}, "on_each_pair's_order": {"agree": 4, "disagree": 1, "too_close_to_tell": 1}, "mean_difference": 0.0125, "mean_absolute_difference_as_percent_of_the_mean_size": 4.8, "mean_absolute_difference_in_changes_between_members_as_percent_of_their_mean_size": 42.1}, "rev-vdW-DF2 against r²SCAN+rVV10": {"on_each_member's_sign": {"agree": 4, "disagree": 0}, "on_each_pair's_order": {"agree": 5, "disagree": 0, "too_close_to_tell": 1}, "mean_difference": -0.075, "mean_absolute_difference_as_percent_of_the_mean_size": 6.9, "mean_absolute_difference_in_changes_between_members_as_percent_of_their_mean_size": 33.1}, "RPBE against r²SCAN+rVV10": {"on_each_member's_sign": {"agree": 4, "disagree": 0}, "on_each_pair's_order": {"agree": 3, "disagree": 2, "too_close_to_tell": 1}, "mean_difference": -0.275, "mean_absolute_difference_as_percent_of_the_mean_size": 25.4, "mean_absolute_difference_in_changes_between_members_as_percent_of_their_mean_size": 122.3}}}, {"quantity": "the largest rise on the whole way from the reactants to the products, any desorption included, in eV", "methods_and_checks": ["Plane-wave PAW DFT on slabs in VASP 6.6.1, with no zero-point terms. A learned potential proposed the structures, r²SCAN+rVV10 converged them, and any other method is a single point on those. This sort of step missed our check against measurements. Against 4 measured apparent activation energies, of silanes with silica's OH and of water with Al–CH₃, with zero-point terms added, r²SCAN+rVV10 was off by 0.27 eV on average (31% of their mean size), and too low in 2. On the same structures the error was 0.26 eV (30%) in HSE06-D3(BJ), 0.28 eV (33%) in rev-vdW-DF2, 0.48 eV (56%) in RPBE. Of 5 differences over 0.3 eV between those cases, r²SCAN+rVV10 had the right sign in 3, and was off by 0.45 eV (55%) on average. One reference was measured in supercritical CO₂, and one is our slope through two measured rates. No barrier of a metal precursor, or on a nitride, was checked. As a rough test of energies, one molecule's ligand exchanges in r²SCAN+rVV10 released this share of a whole cycle's measured heat, which includes the film's condensation: 72% for Al₂O₃. These checks, and any counts of repeated searches, are from calculations in our DFT code, another code. On our DFT code's structures for 81 cases, VASP's barriers and energies differed from that code's by a mean 0.016 eV in r²SCAN+rVV10 (1.4% of their mean size), by 0.009 eV or less in HSE06-D3(BJ) and RPBE (under 1%), and by 0.031 eV in rev-vdW-DF2 (3%). In the 38 quickest of 64 cases that were repeated whole, r²SCAN+rVV10's values differed by a median 0.013 eV (1%). But three of those searches ended with another path or site, and had values up to fourfold, or 1.5 eV, apart. RPBE has no dispersion term, so can put a state that dispersion binds, as it does a large adsorbed molecule, far too high. The methods' agreement is therefore also counted without it."], "members": [{"member": "amorphous Ta₂O₅ with 4.7 OH per nm²", "note": "Its own record lists a doubt. It counts from the gas bound at another site. It lies at whichever site of one amorphous patch its own search chose, so a difference from another member can be that of their sites.", "r²SCAN+rVV10": 1.29, "HSE06-D3(BJ)": 1.22, "rev-vdW-DF2": 1.19, "RPBE": 0.68}, {"member": "hydroxylated monoclinic HfO₂(-111), with 2.3 terminal OH and 2.3 bridging OH per nm²", "note": "Its own record lists a doubt. It counts from the gas bound at another site.", "r²SCAN+rVV10": 1.61, "HSE06-D3(BJ)": 1.65, "rev-vdW-DF2": 1.46, "RPBE": 1.13}, {"member": "hydroxylated monoclinic HfO₂(001), with 7.6 bridging OH per nm²", "note": "Its own record lists a doubt. It counts from the gas bound at another site. Its largest rise ends at a product far above its lowest.", "r²SCAN+rVV10": 1.48, "HSE06-D3(BJ)": 1.46, "rev-vdW-DF2": 1.32, "RPBE": 0.77}, {"member": "hydroxylated monoclinic ZrO₂(001), with 7.5 bridging OH per nm²", "note": "Its own record lists a doubt. It counts from the gas bound at another site.", "r²SCAN+rVV10": 1.25, "HSE06-D3(BJ)": 1.25, "rev-vdW-DF2": 1.13, "RPBE": 0.97}, {"member": "hydroxylated α-Al₂O₃(0001), with 15.3 bridging OH per nm²", "note": "Its own record lists a doubt.", "r²SCAN+rVV10": 0.93, "HSE06-D3(BJ)": 1.01, "rev-vdW-DF2": 0.93, "RPBE": 0.9}], "agreement": {"margin": 0.03, "all methods but RPBE": {"on_each_member's_sign": {"agree": 5, "disagree": 0}, "on_each_pair's_order": {"agree": 9, "disagree": 0, "too_close_to_tell": 1}}, "all methods": {"on_each_member's_sign": {"agree": 5, "disagree": 0}, "on_each_pair's_order": {"agree": 6, "disagree": 4}}, "HSE06-D3(BJ) against r²SCAN+rVV10": {"on_each_member's_sign": {"agree": 5, "disagree": 0}, "on_each_pair's_order": {"agree": 9, "disagree": 0, "too_close_to_tell": 1}, "mean_difference": 0.006, "mean_absolute_difference_as_percent_of_the_mean_size": 3.2, "mean_absolute_difference_in_changes_between_members_as_percent_of_their_mean_size": 22.6}, "rev-vdW-DF2 against r²SCAN+rVV10": {"on_each_member's_sign": {"agree": 5, "disagree": 0}, "on_each_pair's_order": {"agree": 10, "disagree": 0}, "mean_difference": -0.106, "mean_absolute_difference_as_percent_of_the_mean_size": 8.1, "mean_absolute_difference_in_changes_between_members_as_percent_of_their_mean_size": 23.3}, "RPBE against r²SCAN+rVV10": {"on_each_member's_sign": {"agree": 5, "disagree": 0}, "on_each_pair's_order": {"agree": 6, "disagree": 4}, "mean_difference": -0.422, "mean_absolute_difference_as_percent_of_the_mean_size": 32.2, "mean_absolute_difference_in_changes_between_members_as_percent_of_their_mean_size": 106.3}}}, {"quantity": "the saddle's energy from the gas, in eV", "methods_and_checks": ["Plane-wave PAW DFT on slabs in VASP 6.6.1, with no zero-point terms. A learned potential proposed the structures, r²SCAN+rVV10 converged them, and any other method is a single point on those. This sort of step missed our check against measurements. Against 4 measured apparent activation energies, of silanes with silica's OH and of water with Al–CH₃, with zero-point terms added, r²SCAN+rVV10 was off by 0.27 eV on average (31% of their mean size), and too low in 2. On the same structures the error was 0.26 eV (30%) in HSE06-D3(BJ), 0.28 eV (33%) in rev-vdW-DF2, 0.48 eV (56%) in RPBE. Of 5 differences over 0.3 eV between those cases, r²SCAN+rVV10 had the right sign in 3, and was off by 0.45 eV (55%) on average. One reference was measured in supercritical CO₂, and one is our slope through two measured rates. No barrier of a metal precursor, or on a nitride, was checked. As a rough test of energies, one molecule's ligand exchanges in r²SCAN+rVV10 released this share of a whole cycle's measured heat, which includes the film's condensation: 72% for Al₂O₃. These checks, and any counts of repeated searches, are from calculations in our DFT code, another code. On our DFT code's structures for 81 cases, VASP's barriers and energies differed from that code's by a mean 0.016 eV in r²SCAN+rVV10 (1.4% of their mean size), by 0.009 eV or less in HSE06-D3(BJ) and RPBE (under 1%), and by 0.031 eV in rev-vdW-DF2 (3%). In the 38 quickest of 64 cases that were repeated whole, r²SCAN+rVV10's values differed by a median 0.013 eV (1%). But three of those searches ended with another path or site, and had values up to fourfold, or 1.5 eV, apart. RPBE has no dispersion term, so can put a state that dispersion binds, as it does a large adsorbed molecule, far too high. The methods' agreement is therefore also counted without it."], "members": [{"member": "amorphous Ta₂O₅ with 4.7 OH per nm²", "note": "Its own record lists a doubt. It lies at whichever site of one amorphous patch its own search chose, so a difference from another member can be that of their sites.", "r²SCAN+rVV10": -0.04, "HSE06-D3(BJ)": 0.07, "rev-vdW-DF2": 0.02, "RPBE": 0.2}, {"member": "hydroxylated monoclinic HfO₂(-111), with 2.3 terminal OH and 2.3 bridging OH per nm²", "note": "Only a part of the step has a saddle."}, {"member": "hydroxylated monoclinic HfO₂(001), with 7.6 bridging OH per nm²", "note": "Its own record lists a doubt. Its largest rise ends at a product far above its lowest.", "r²SCAN+rVV10": -0.01, "HSE06-D3(BJ)": 0.03, "rev-vdW-DF2": 0.05, "RPBE": 0.26}, {"member": "hydroxylated monoclinic ZrO₂(001), with 7.5 bridging OH per nm²", "note": "Its own record lists a doubt.", "r²SCAN+rVV10": 0.0, "HSE06-D3(BJ)": 0.14, "rev-vdW-DF2": 0.05, "RPBE": 0.47}, {"member": "hydroxylated α-Al₂O₃(0001), with 15.3 bridging OH per nm²", "note": "Its own record lists a doubt.", "r²SCAN+rVV10": 0.15, "HSE06-D3(BJ)": 0.3, "rev-vdW-DF2": 0.21, "RPBE": 0.61}], "agreement": {"margin": 0.03, "all methods but RPBE": {"on_each_member's_sign": {"agree": 1, "disagree": 1, "too_close_to_tell": 2}, "on_each_pair's_order": {"agree": 3, "disagree": 0, "too_close_to_tell": 3}}, "all methods": {"on_each_member's_sign": {"agree": 1, "disagree": 1, "too_close_to_tell": 2}, "on_each_pair's_order": {"agree": 3, "disagree": 1, "too_close_to_tell": 2}}, "HSE06-D3(BJ) against r²SCAN+rVV10": {"on_each_member's_sign": {"agree": 1, "disagree": 1, "too_close_to_tell": 2}, "on_each_pair's_order": {"agree": 4, "disagree": 0, "too_close_to_tell": 2}, "mean_difference": 0.11, "mean_absolute_difference_as_percent_of_the_mean_size": 220.0, "mean_absolute_difference_in_changes_between_members_as_percent_of_their_mean_size": 62.1}, "rev-vdW-DF2 against r²SCAN+rVV10": {"on_each_member's_sign": {"agree": 1, "disagree": 0, "too_close_to_tell": 3}, "on_each_pair's_order": {"agree": 3, "disagree": 0, "too_close_to_tell": 3}, "mean_difference": 0.0575, "mean_absolute_difference_as_percent_of_the_mean_size": 115.0, "mean_absolute_difference_in_changes_between_members_as_percent_of_their_mean_size": 5.2}, "RPBE against r²SCAN+rVV10": {"on_each_member's_sign": {"agree": 1, "disagree": 1, "too_close_to_tell": 2}, "on_each_pair's_order": {"agree": 4, "disagree": 0, "too_close_to_tell": 2}, "mean_difference": 0.36, "mean_absolute_difference_as_percent_of_the_mean_size": 720.0, "mean_absolute_difference_in_changes_between_members_as_percent_of_their_mean_size": 151.7}}}, {"quantity": "the adsorption energy, in eV", "methods_and_checks": ["Plane-wave PAW DFT on slabs in VASP 6.6.1, with no zero-point terms. A learned potential proposed the structures, r²SCAN+rVV10 converged them, and any other method is a single point on those. This sort of step missed our check against measurements. Against 4 measured apparent activation energies, of silanes with silica's OH and of water with Al–CH₃, with zero-point terms added, r²SCAN+rVV10 was off by 0.27 eV on average (31% of their mean size), and too low in 2. On the same structures the error was 0.26 eV (30%) in HSE06-D3(BJ), 0.28 eV (33%) in rev-vdW-DF2, 0.48 eV (56%) in RPBE. Of 5 differences over 0.3 eV between those cases, r²SCAN+rVV10 had the right sign in 3, and was off by 0.45 eV (55%) on average. One reference was measured in supercritical CO₂, and one is our slope through two measured rates. No barrier of a metal precursor, or on a nitride, was checked. As a rough test of energies, one molecule's ligand exchanges in r²SCAN+rVV10 released this share of a whole cycle's measured heat, which includes the film's condensation: 72% for Al₂O₃. These checks, and any counts of repeated searches, are from calculations in our DFT code, another code. On our DFT code's structures for 81 cases, VASP's barriers and energies differed from that code's by a mean 0.016 eV in r²SCAN+rVV10 (1.4% of their mean size), by 0.009 eV or less in HSE06-D3(BJ) and RPBE (under 1%), and by 0.031 eV in rev-vdW-DF2 (3%). In the 38 quickest of 64 cases that were repeated whole, r²SCAN+rVV10's values differed by a median 0.013 eV (1%). But three of those searches ended with another path or site, and had values up to fourfold, or 1.5 eV, apart. RPBE has no dispersion term, so can put a state that dispersion binds, as it does a large adsorbed molecule, far too high. The methods' agreement is therefore also counted without it."], "members": [{"member": "amorphous Ta₂O₅ with 4.7 OH per nm²", "note": "Its own record lists a doubt. It lies at whichever site of one amorphous patch its own search chose, so a difference from another member can be that of their sites.", "r²SCAN+rVV10": -0.99, "HSE06-D3(BJ)": -0.89, "rev-vdW-DF2": -0.86, "RPBE": -0.39}, {"member": "hydroxylated monoclinic HfO₂(-111), with 2.3 terminal OH and 2.3 bridging OH per nm²", "note": "Its own record lists a doubt. In its adsorbed state a bond of the surface's own has already changed.", "r²SCAN+rVV10": -1.49, "HSE06-D3(BJ)": -1.46, "rev-vdW-DF2": -1.33, "RPBE": -0.86}, {"member": "hydroxylated monoclinic HfO₂(001), with 7.6 bridging OH per nm²", "note": "Its own record lists a doubt. Its largest rise ends at a product far above its lowest.", "r²SCAN+rVV10": -1.26, "HSE06-D3(BJ)": -1.14, "rev-vdW-DF2": -1.09, "RPBE": -0.51}, {"member": "hydroxylated monoclinic ZrO₂(001), with 7.5 bridging OH per nm²", "note": "Its own record lists a doubt.", "r²SCAN+rVV10": -1.2, "HSE06-D3(BJ)": -1.1, "rev-vdW-DF2": -1.05, "RPBE": -0.5}, {"member": "hydroxylated α-Al₂O₃(0001), with 15.3 bridging OH per nm²", "note": "Its own record lists a doubt.", "r²SCAN+rVV10": -0.77, "HSE06-D3(BJ)": -0.71, "rev-vdW-DF2": -0.72, "RPBE": -0.29}], "agreement": {"margin": 0.03, "all methods but RPBE": {"on_each_member's_sign": {"agree": 5, "disagree": 0}, "on_each_pair's_order": {"agree": 10, "disagree": 0}}, "all methods": {"on_each_member's_sign": {"agree": 5, "disagree": 0}, "on_each_pair's_order": {"agree": 9, "disagree": 0, "too_close_to_tell": 1}}, "HSE06-D3(BJ) against r²SCAN+rVV10": {"on_each_member's_sign": {"agree": 5, "disagree": 0}, "on_each_pair's_order": {"agree": 10, "disagree": 0}, "mean_difference": 0.082, "mean_absolute_difference_as_percent_of_the_mean_size": 7.2, "mean_absolute_difference_in_changes_between_members_as_percent_of_their_mean_size": 12.9}, "rev-vdW-DF2 against r²SCAN+rVV10": {"on_each_member's_sign": {"agree": 5, "disagree": 0}, "on_each_pair's_order": {"agree": 10, "disagree": 0}, "mean_difference": 0.132, "mean_absolute_difference_as_percent_of_the_mean_size": 11.6, "mean_absolute_difference_in_changes_between_members_as_percent_of_their_mean_size": 15.8}, "RPBE against r²SCAN+rVV10": {"on_each_member's_sign": {"agree": 5, "disagree": 0}, "on_each_pair's_order": {"agree": 9, "disagree": 0, "too_close_to_tell": 1}, "mean_difference": 0.632, "mean_absolute_difference_as_percent_of_the_mean_size": 55.3, "mean_absolute_difference_in_changes_between_members_as_percent_of_their_mean_size": 37.4}}}, {"quantity": "the reaction energy, in eV", "methods_and_checks": ["Plane-wave PAW DFT on slabs in VASP 6.6.1, with no zero-point terms. A learned potential proposed the structures, r²SCAN+rVV10 converged them, and any other method is a single point on those. This sort of step missed our check against measurements. Against 4 measured apparent activation energies, of silanes with silica's OH and of water with Al–CH₃, with zero-point terms added, r²SCAN+rVV10 was off by 0.27 eV on average (31% of their mean size), and too low in 2. On the same structures the error was 0.26 eV (30%) in HSE06-D3(BJ), 0.28 eV (33%) in rev-vdW-DF2, 0.48 eV (56%) in RPBE. Of 5 differences over 0.3 eV between those cases, r²SCAN+rVV10 had the right sign in 3, and was off by 0.45 eV (55%) on average. One reference was measured in supercritical CO₂, and one is our slope through two measured rates. No barrier of a metal precursor, or on a nitride, was checked. As a rough test of energies, one molecule's ligand exchanges in r²SCAN+rVV10 released this share of a whole cycle's measured heat, which includes the film's condensation: 72% for Al₂O₃. These checks, and any counts of repeated searches, are from calculations in our DFT code, another code. On our DFT code's structures for 81 cases, VASP's barriers and energies differed from that code's by a mean 0.016 eV in r²SCAN+rVV10 (1.4% of their mean size), by 0.009 eV or less in HSE06-D3(BJ) and RPBE (under 1%), and by 0.031 eV in rev-vdW-DF2 (3%). In the 38 quickest of 64 cases that were repeated whole, r²SCAN+rVV10's values differed by a median 0.013 eV (1%). But three of those searches ended with another path or site, and had values up to fourfold, or 1.5 eV, apart. RPBE has no dispersion term, so can put a state that dispersion binds, as it does a large adsorbed molecule, far too high. The methods' agreement is therefore also counted without it."], "members": [{"member": "amorphous Ta₂O₅ with 4.7 OH per nm²", "note": "Its own record lists a doubt. It lies at whichever site of one amorphous patch its own search chose, so a difference from another member can be that of their sites.", "r²SCAN+rVV10": -0.03, "HSE06-D3(BJ)": 0.08, "rev-vdW-DF2": 0.0, "RPBE": 0.11}, {"member": "hydroxylated monoclinic HfO₂(-111), with 2.3 terminal OH and 2.3 bridging OH per nm²", "note": "Its own record lists a doubt.", "r²SCAN+rVV10": -0.27, "HSE06-D3(BJ)": -0.22, "rev-vdW-DF2": -0.23, "RPBE": -0.37}, {"member": "hydroxylated monoclinic HfO₂(001), with 7.6 bridging OH per nm²", "note": "Its own record lists a doubt. Its largest rise ends at a product far above its lowest.", "r²SCAN+rVV10": -0.29, "HSE06-D3(BJ)": -0.16, "rev-vdW-DF2": -0.25, "RPBE": -0.3}, {"member": "hydroxylated monoclinic ZrO₂(001), with 7.5 bridging OH per nm²", "note": "Its own record lists a doubt.", "r²SCAN+rVV10": -0.19, "HSE06-D3(BJ)": -0.07, "rev-vdW-DF2": -0.16, "RPBE": -0.22}, {"member": "hydroxylated α-Al₂O₃(0001), with 15.3 bridging OH per nm²", "note": "Its own record lists a doubt.", "r²SCAN+rVV10": 0.01, "HSE06-D3(BJ)": 0.12, "rev-vdW-DF2": 0.05, "RPBE": -0.02}], "agreement": {"margin": 0.03, "all methods but RPBE": {"on_each_member's_sign": {"agree": 3, "disagree": 0, "too_close_to_tell": 2}, "on_each_pair's_order": {"agree": 9, "disagree": 0, "too_close_to_tell": 1}}, "all methods": {"on_each_member's_sign": {"agree": 3, "disagree": 0, "too_close_to_tell": 2}, "on_each_pair's_order": {"agree": 8, "disagree": 1, "too_close_to_tell": 1}}, "HSE06-D3(BJ) against r²SCAN+rVV10": {"on_each_member's_sign": {"agree": 3, "disagree": 0, "too_close_to_tell": 2}, "on_each_pair's_order": {"agree": 9, "disagree": 0, "too_close_to_tell": 1}, "mean_difference": 0.104, "mean_absolute_difference_as_percent_of_the_mean_size": 65.8, "mean_absolute_difference_in_changes_between_members_as_percent_of_their_mean_size": 20.2}, "rev-vdW-DF2 against r²SCAN+rVV10": {"on_each_member's_sign": {"agree": 3, "disagree": 0, "too_close_to_tell": 2}, "on_each_pair's_order": {"agree": 9, "disagree": 0, "too_close_to_tell": 1}, "mean_difference": 0.036, "mean_absolute_difference_as_percent_of_the_mean_size": 22.8, "mean_absolute_difference_in_changes_between_members_as_percent_of_their_mean_size": 3.6}, "RPBE against r²SCAN+rVV10": {"on_each_member's_sign": {"agree": 3, "disagree": 0, "too_close_to_tell": 2}, "on_each_pair's_order": {"agree": 8, "disagree": 1, "too_close_to_tell": 1}, "mean_difference": -0.006, "mean_absolute_difference_as_percent_of_the_mean_size": 39.2, "mean_absolute_difference_in_changes_between_members_as_percent_of_their_mean_size": 59.5}}}]}